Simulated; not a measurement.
{"formula": "Fe5Al8", "space_group": "I-43m", "property": "surface energy and work function", "of": {"face": "(2 1 1)", "terminations": ["half a plane of Al, with 2 Al at 0.48 Å and 2 Al at 0.65 Å beneath it as cut", "half a plane of Al, with FeAl at 0.29 Å beneath it as cut"]}, "method": {"name": "r²SCAN on a slab", "program": "dft", "known_error": "In our r²SCAN tests on four faces of Fe and Ni, work functions were 0.25 to 1.0 eV too low, and Fe's mean surface energy matched measurement; other magnets' are untested."}, "notes": ["The slab was started in the crystal's magnetic order, and no other was tried at the face.", "The surface stress is rough: in our test on one face of a metal, it went from 0.8 to 1.9 N/m with the mesh and the thickness.", "The moments are sizes, for each element's outermost atoms, however deep those lie. Each is within a sphere whose radius is about 0.4 of its atom's shortest bond, so a change in that bond at the face changes the value by that alone.", "The cut leaves half of one plane on each side, and a face that ends in a whole plane can have very different values.", "The slab's two sides differ, so its energy and stress are their means, and any pair of numbers is in the order of the terminations.", "The slab is bare and stoichiometric. A learned potential (PET-OMat) chose its cut and starting positions, from which r²SCAN relaxed it, with its middle held. A reconstruction may have been missed, and no other thickness was tried.", "The remaining notes are on the crystal's structure and ground state.", "r²SCAN puts the magnetic metals Cr, Fe and Co too low in energy beside many of their compounds, so one that has been made can seem unstable, most of all where that element is among its competing phases.", "r²SCAN can give a metal moments that are too large, or that the real one lacks, and can choose the wrong order."], "caution": "Some of these results are doubtful; see the notes after them.", "values": {"mean_surface_energy_J_per_m2": 1.72, "work_function_eV": [4.3, 4.22], "mean_tensile_surface_stress_averaged_over_directions_N_per_m": 2.1, "outer_atoms_move_out_from_slab_middle_A": [{"Al": 0.04}, {"Al": -0.11}], "moment_within_spheres_of_topmost_atoms_μB": [{"Fe": 2.67}, {"Fe": 2.8}], "their_moment_within_spheres_in_the_crystal_μB": [{"Fe": 2.0}, {"Fe": 2.39}]}, "structure": {"cell": {"a": 8.81}, "sites": [["Fe", "8c", 0.1687, 0.1687, 0.1687], ["Fe", "12e", 0.3592, 0, 0], ["Al", "8c", 0.3945, 0.3945, 0.3945], ["Al", "24g", 0.1893, 0.1893, 0.4619]], "relaxed_in": "r²SCAN", "starting_structure": "a calculated one from the Materials Project", "slab": {"atoms": 156, "thickness_A": 10.8, "surface_cell": {"a": 12.46, "b": 15.26, "gamma": 90.0}}}, "ground_state": {"method": "r²SCAN", "program": "dft", "energy_above_hull_meV_per_atom": 43, "magnetic_order": "antiferromagnetic"}, "notes_on_the_results": {"notes": ["Relaxing moves Al atoms by up to 1.3 Å, so the values are of a face that has rearranged, and may no longer end as it was cut.", "The cut breaks 36.8 Fe–Al (2.53 to 2.84 Å), 16.8 Al–Al (2.62 to 2.63 Å) and 4.2 Fe–Fe (2.48 to 2.69 Å) bonds per nm², for the two new faces together.", "Another cut of this face gives 1.76 J/m², as the mean of its two sides."]}, "run_times": {"this_property": ["The learned potential PET-OMat, first guess at the structure, which DFT may not use (52 atoms): 8 s on 4 vCPUs (Intel Xeon).", "The learned potential PET-OMat, screening and relaxations of candidate slabs, 6 runs: from 8 s (at most 96 atoms) to 4.1 min (at most 175 atoms, 4 faces) on 16 vCPUs (AMD EPYC), summing to 9.3 min.", "r²SCAN relaxation in a fixed cell, 3 runs (104 atoms, spin-polarised, cell with vacuum): from 39 min (15 k-points, 5 steps) to 1.9 h (25 k-points, 6 steps) on 16 vCPUs (AMD EPYC), summing to 3.8 h.", "r²SCAN relaxation in a fixed cell, 2 runs (156 atoms, 9 k-points, spin-polarised, cell with vacuum): 92 min (7 steps) and 3.3 h (13 steps) on 32 vCPUs (AMD EPYC).", "r²SCAN single point, 6 runs (spin-polarised): from 9.1 min (52 atoms, 380 k-points) to 3.5 h (156 atoms, 20 k-points, cell with vacuum) on 32 vCPUs (AMD EPYC), summing to 6.7 h.", "r²SCAN single point, 2 runs (52 atoms, spin-polarised): 4.2 min (392 k-points) and 33 min (385 k-points) on 16 vCPUs (AMD EPYC).", "Together these used 444 vCPU-hours.", "These runs were for 5 cuts of its faces together."]}}